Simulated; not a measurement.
{"material": "amorphous Sc₀.₇Hf₀.₃O₁.₆₅ on monolayer WS₂", "family": "amorphous insulators on monolayer channels", "design": {"channel": "WS2", "host": "Sc", "guest": "Hf", "share": 0.3, "nitrogen": 0}, "what": "band alignment of amorphous Sc₀.₇Hf₀.₃O₁.₆₅ and monolayer WS₂, as the mean of 11 stacks", "method": "A stack is periodic, with one perfect trigonal prismatic sheet of 12 formula units between the two faces of a film of the insulator. The film was melted and quenched alone by the learned potential PET-MAD, with every mass set to 25 u, and four hydrogens on each face, which extra anions balance (two H₂O in an oxide). Restraints kept it within 21 Å, the anions apart, and each hydrogen on an anion near its face. That potential, with D3's dispersion, laid the sheet on the film and set the stack's height. Then r²SCAN+rVV10 relaxed its atoms for up to about eight steps at Γ, and r²SCAN at one other k-point lined up the sheet and the film's middle by the potentials at their atoms. The insulator's edges are medians over 6 cells of the glass alone, which PET-MAD quenched and r²SCAN relaxed. They are from PBE0 with 1/ε∞ of exact exchange, in one snapshot of PET-MAD's zero-point and 300 K vibrations. The sheet is cut from the 2H crystal, as r²SCAN+rVV10 relaxes that. Its edges are the free sheet's in HSE06, each moved as spin–orbit coupling moves r²SCAN's. The code is our DFT code, but for the crystal, the spin–orbit shifts and the glass's ε∞, which are VASP's. VASP is version 6.6.1, in our patched build r9 for the channel, and our patched build r10 for the permittivity. Stacks and cells of the glass are tested by their structures, with limits of our own, and those that fail are left out of the means. A stack fails if its film flew apart in the melt, if its film is polarised, if it holds a molecule of N₂, or if it partly crystallised. A cell of the glass fails for either of the last two reasons, and also counts as partly crystallised if neighbouring cations' bond-order vectors q₆ overlap by over 0.5 on average. One with a bond between two anions is also run in r²SCAN on 2×2×2 k-points, and fails unless it has a gap of at least 0.5 eV there. Any that fail several tests are counted under only one. The method's own check against measurements was made without these tests. A film counts as polarised if its ions' formal charges, such as −2 for O, add up to a dipole of over 15 e Å, or if its potential varies by over 1 eV with depth. That potential is r²SCAN's at the atoms, less the bulk glass's, averaged over each of six layers 3 Å deep, and without the part that the two surfaces share in the median of this design's films. PET-MAD gives forces in two ways, as the gradient of its energy and by a quicker direct prediction, which needn't agree with it. The glass alone was quenched with the gradient. The stacks, and the glasses in the method's own check against measurements, were quenched with the direct forces. The optical permittivity is from r²SCAN in VASP.", "check_against_measurements": {"summary": "This method failed its check, against 20 barriers for holes by photoemission on MoS₂ and WS₂ of one or more layers. A change of insulator was 1.31 eV off (root mean square), where 0.5 was allowed and predicting no change gives 1.28. The values were 1.0 eV off, and the worst, one each of TiO₂ and ZnO, 2.5 eV. Three changes of channel on silica were 0.95 eV off, against 0.57. Six conduction edges by internal photoemission were from 0.4 eV too low to 1.4 eV too high. These figures are from before hydrogen was tethered to the anions in the melt. The channel's gap, which the barrier for electrons subtracts, is unchecked, as are the density, the permittivity and the bonds.", "properties": {}}, "caveats": ["A stack has a gap if r²SCAN gives it over 0.3 eV at its one k-point. The others are averaged in, and the mean is unsound if they are the majority.", "By our own rule, a cell is partly crystallised if its cations' strongest Bragg peak is over half a perfect crystal's. Glassy ones have 0.15 to 0.4 of it, and some lie between.", "The hybrid's gaps of these glasses can miss those of real films by about 2 eV either way. Silica's is 9.9 eV against a measured 8.9 (Afanas'ev and Stesmans, 2000).", "The quick quench leaves defects in some films, such as molecules of water, or silicon with under four anions."], "caution": "Some of these results are doubtful; see the notes after them.", "percent_of_stacks_with_a_gap": 100.0, "channel_gap_ev": 2.09, "values": {"electron_barrier_ev": 2.193, "hole_barrier_ev": 1.628, "insulator_gap_ev": 5.911, "density_g_cm3": 5.59, "optical_permittivity": 4.189}, "standard_errors_of_sampling": {"electron_barrier_ev": 0.093, "hole_barrier_ev": 0.123, "insulator_gap_ev": 0.124, "density_g_cm3": 0.068, "optical_permittivity": 0.051}, "standard_deviation_between_stacks_ev": 0.266, "with_the_glass_edges_from": {"r2scan": {"electron_barrier_ev": 1.554, "hole_barrier_ev": 0.757}, "hse06": {"electron_barrier_ev": 2.06, "hole_barrier_ev": 1.441}, "dielectric_dependent_pbe0_at_rest": {"electron_barrier_ev": 2.362, "hole_barrier_ev": 1.762}}, "tests_of_the_structures": {"stacks": {"calculated": 16, "passed": 11, "partly_crystallised": 4, "polarised": 1}, "cells_of_the_glass": {"calculated": 6, "passed": 6}}, "estimate_for_four_sheets": {"how": "No such stack was calculated. Four free sheets' edges are placed by the potentials at their outermost sheet's atoms, in the monolayer's line-up. They are from a 6×6 k-mesh, which can widen the gap by about 0.1 eV.", "electron_barrier_ev": 2.228, "hole_barrier_ev": 2.009, "channel_gap_ev": 1.674}, "definitions": "The barrier for holes is the channel's valence edge less the insulator's, and that for electrons is the insulator's conduction edge less the channel's. By our own rule, the glass's valence edge passes over one filled level for every 20 anions, which in oxides usually puts it 0.2 to 0.7 eV under the highest, and with nitrogen can put it further. Its conduction edge passes over up to as many empty levels that are spread over fewer than ten atoms.", "notes_on_the_results": {"caveats": ["The barriers rest on the dipoles of the film's faces, which the potential and the assumed amount of hydrogen set, and the standard errors leave that out. The potential feels no long-range field, and nothing keeps a film unpolarised. So a stack's barriers are for the film's middle, between faces whose own can differ by up to 1 eV in the stacks that count. An insulator that is grown on a sheet may meet it quite differently, and its screening of the sheet's gap isn't included."]}, "run_times": ["r²SCAN and HSE06 on the channel in our DFT code, 2 runs (3 to 12 atoms): 22 to 28 s each on 16 vCPUs (AMD EPYC, Intel Xeon).", "melt and quench of the film with PET-MAD, 16 runs (126 atoms): 1,085 to 2,797 s each on 4 vCPUs (AMD EPYC, Intel Xeon).", "relaxation of the sheet on the film with PET-MAD and D3, 16 runs (162 atoms): 327 to 798 s each on 4 vCPUs (AMD EPYC, Intel Xeon).", "r²SCAN+rVV10 relaxation of the stack in our DFT code, 16 runs (162 atoms): 75 to 151 s each on 16 vCPUs (AMD EPYC, Intel Xeon).", "melt, quench and vibrations of the glass with PET-MAD, on its energy's gradient, 6 runs (106 atoms): 1,701 to 3,241 s each on 4 vCPUs (AMD EPYC, Intel Xeon).", "r²SCAN relaxation of the glass in our DFT code, 6 runs (106 atoms): 97 to 909 s each on 16 vCPUs (AMD EPYC, Intel Xeon).", "levels of the glass in our DFT code, once with HSE06 and twice with dielectric-dependent PBE0, 6 runs (106 atoms): 314 to 906 s each on 16 vCPUs (AMD EPYC, Intel Xeon)."]}